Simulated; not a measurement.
{"film": "amorphous Ga₂O₃", "guest": "Cr", "charge": "+3", "method": "Plane-wave PAW DFT in our DFT code, at Γ, in fixed periodic cells with one added atom of the guest. Many starts were proposed by a learned potential, and r²SCAN found every structure here, with a cutoff of 330 eV, coarse grids and a held total spin. Energies are single points at those structures, with a free spin and the program's search for lower electronic states, in r²SCAN, r²SCAN+rVV10 and PBEsol at 570 eV, and in HSE06 and DD-PBE0 at 510 eV. (The cutoffs are smooth, and the program's warnings quote their upper ends, 10% higher.) Another method may prefer another site, spin or path than r²SCAN's. DD-PBE0 is PBE0 with 1/ε∞ of exact exchange, here 0.29. A full shell with a wide gap was tested for a magnetic state only in r²SCAN. There is no spin–orbit coupling, and no thermal or zero-point term. A cell's highest filled and lowest empty Kohn–Sham levels are given where they lie at the guest, shifted for its images, which can put them outside the gap.", "cells": "The film is modelled by 6 periodic cells, with no surface, which were chosen from 8 for a low energy and a wide gap. First the learned potential PET-MAD-S 1.6 quenched them from the melt at a median rate of about 50 K/ps, with springs to keep hot anions from pairing. r²SCAN, in an earlier build of our DFT code, then aged each by keeping whichever of over 100 local disturbances lowered it, and r²SCAN+rVV10 relaxed it to zero stress. This record uses 2 of them.", "check_against_measurements": "This film and charge haven't been checked. In the method's main check, which it missed, singly charged ions' barriers in SiO₂ and As₂Se₃ were about a quarter too low. Six looser comparisons were from 56% too low to 31% too high, and four disputed or doubtful measurements were missed by factors of 2 to 9.", "known_errors": "Cells' barriers scatter by a median 21% of their mean. A missed chain leaves a barrier too high, and a missed site too low. Searched twice as hard from another seed, 11 barriers under 2.8 eV moved by a mean of 7% (37% at worst). Higher ones are usually too high: 11 moved by a mean of 12% (39% at worst), mostly downwards. The RPA, at r²SCAN's structures, differed from 113 full shells' barriers by a mean of 4%, and VASP's r²SCAN from 14 barriers by 1%. In cells four times as large, 9 barriers at charge +1 moved by a mean of 1.4%, and 3 other saddles weren't found again. Real films have rarer and deeper traps, and other defects, than a few small cells do.", "film_alone": {"atoms_in_a_cell": {"Ga": 42, "O": 63}, "density_g_per_cm3": 5.33, "r²SCAN_permittivity_at_Γ_as_a_median_of_three_cells": {"static": 11.27, "optical": 3.47}, "gap_at_Γ_eV": {"r²SCAN": 2.6, "r²SCAN+rVV10": 2.55, "PBEsol": 1.95, "HSE06": 3.78, "DD-PBE0": 4.93}}, "definitions": "A cell's barrier is the highest top on the lowest chain of hops found that takes the guest from its lowest site to a site at least 10 Å away, and counts from the lowest site. The search, in r²SCAN, pulled the guest from the low sites in many directions, ran elastic bands between some of them, converged the saddles that mattered, and relaxed to both sides of each. The other methods were run only at the first site and r²SCAN's one or two highest tops, so they can miss their own highest. It's that atom's own barrier, with no field and no other defect. The charge is the whole cell's, and the barrier has no correction for its images. The film's strain energy is that of its atoms as they stand, with the guest taken away, over the untouched film. Its lasting change compares the last site with the first, each emptied and relaxed. Two of the film's atoms count as bonded up to 0.33 Å over their covalent radii's sum, unless both are Si, Ge, B or P and they share two or more N, O or C neighbours. A bond is listed as broken or made only if their distance also changes by over 0.5 Å, and a metal's contacts with metals, Si or Ge aren't listed.", "this_charge's_mean_energy_over_the_stablest_at_mid-gap_eV": {"r²SCAN": 0.0, "HSE06": 0.0}, "mean_barrier_eV": {"r²SCAN": 3.49, "r²SCAN+rVV10": 3.48, "PBEsol": 3.28, "HSE06": 3.5, "DD-PBE0": 3.53}, "methods_spread_percent_of_r²SCAN's": 7, "methods_agree_on_the_cells'_order": true, "rates": {"about": "log₁₀ of the rate a second of such a move, from each method's mean barrier, with an assumed prefactor of 10¹³ a second, no field, and the film and the charge unchanged. An error of 0.2 eV is 1.5 powers of ten at 400 °C.", "100 °C": {"r²SCAN": -34.1, "r²SCAN+rVV10": -34.0, "PBEsol": -31.3, "HSE06": -34.3, "DD-PBE0": -34.7, "r²SCAN's_slowest_and_fastest_cells": [-40.1, -28.2]}, "400 °C": {"r²SCAN": -13.1, "r²SCAN+rVV10": -13.1, "PBEsol": -11.6, "HSE06": -13.2, "DD-PBE0": -13.4, "r²SCAN's_slowest_and_fastest_cells": [-16.4, -9.8]}}, "by_cell": {"cell 1": {"search": "8 paths that a learned potential proposed, 373 pulls and 19 bands met 190 sites and 48 converged saddles, in 15,144 force calls, of which the last 4,726 gained little or nothing.", "barrier_eV": {"r²SCAN": 3.93, "r²SCAN+rVV10": 3.94, "PBEsol": 3.73, "HSE06": 3.87, "DD-PBE0": 3.85}, "r²SCAN": {"lowest_site": {"film's_bonds_changed": {"broken": {"Ga–O": 7}, "made": {"Ga–O": 5}}, "neighbours_Å": "O 1.91, O 1.94, O 1.97, O 1.99, O 2.17, O 2.31", "guest's_Bader_charge_e": 1.86, "cell's_moment_μB": 3.0, "guest's_Hirshfeld_moment_μB": 2.72, "highest_filled_level": {"over_the_film's_valence_edge_eV": -0.11, "share_on_the_guest": 0.59}, "film's_strain_energy_eV": 4.74, "atoms_within_3.6_Å_of_the_guest_xyz": "O 0.35 -1.81 -0.48; O -1.17 0.22 -1.53; O -1.60 -0.63 0.96; O -0.50 1.84 0.58; O 1.89 0.51 -0.93; O 1.33 0.47 1.83; Ga 1.82 -1.41 -1.59; Ga 1.28 2.30 1.25; Ga -2.23 1.40 1.47; Ga -3.00 -0.85 -0.51; Ga 0.19 -0.06 3.24; Ga -1.44 -2.20 1.99; Ga -0.93 -0.57 -3.13; O 0.90 -0.68 -3.15; O -3.23 1.06 -0.15; Ga 1.96 2.07 -2.02; Ga -2.58 1.60 -1.77; Ga -0.76 -3.36 -0.76; O 1.29 3.24 -0.65; O -0.02 -1.86 3.07"}, "highest_top": {"distance_from_the_lowest_site_Å": 9.5, "film's_bonds_changed_since_then": {"broken": {"Ga–O": 15}, "made": {"Ga–O": 11}}, "neighbours_Å": "O 1.88, O 1.92, O 1.92, O 1.96, O 2.34, O 2.51", "guest's_Bader_charge_e": 1.86, "cell's_moment_μB": 3.0, "guest's_Hirshfeld_moment_μB": 2.68, "highest_filled_level": {"over_the_film's_valence_edge_eV": 0.31, "share_on_the_guest": 0.62}, "film's_strain_energy_eV": 8.12, "atoms_within_3.6_Å_of_the_guest_xyz": "O -0.59 0.73 1.63; O -0.10 1.75 -0.78; O 0.14 -1.08 -1.58; O 1.00 -1.31 1.05; O -2.24 0.09 -0.65; O 2.00 1.30 0.78; Ga -1.82 1.90 -0.26; Ga 0.40 -0.51 2.60; Ga 1.79 2.24 -0.82; Ga 0.63 0.11 -2.96; O 2.04 1.00 -2.21; Ga 1.08 -2.66 -1.38; O -1.66 -2.67 0.68; O -1.03 0.86 -3.15; Ga 2.74 -1.85 0.92; Ga -2.27 -0.44 -2.60"}, "hops": [{"top_eV": 3.16, "neighbours_at_the_top_Å": "O 1.84, O 2.00, O 2.12, O 2.18, O 2.30, O 2.34", "next_site_eV": 1.11, "neighbours_there_Å": "O 1.91, O 1.94, O 1.98, O 2.02, O 2.03, O 2.29", "guest_moves_Å": 2.6, "film's_largest_move_Å": 3.4, "lesser_sites_passed": 3}, {"top_eV": 3.35, "neighbours_at_the_top_Å": "O 1.82, O 1.93, O 1.95, O 1.96, O 2.56, O 2.58", "next_site_eV": 0.44, "neighbours_there_Å": "O 1.89, O 1.89, O 1.95, O 1.99, O 2.04", "guest_moves_Å": 3.0, "film's_largest_move_Å": 2.4, "lesser_sites_passed": 4}, {"top_eV": 3.05, "neighbours_at_the_top_Å": "O 1.82, O 1.89, O 2.03, O 2.30", "next_site_eV": 2.1, "neighbours_there_Å": "O 1.76, O 1.95, O 2.03, O 2.17, O 2.49", "guest_moves_Å": 2.2, "film's_largest_move_Å": 2.6, "lesser_sites_passed": 4}, {"top_eV": 3.17, "neighbours_at_the_top_Å": "O 1.68, O 1.99, O 1.99, O 2.49", "next_site_eV": 0.81, "neighbours_there_Å": "O 1.86, O 1.89, O 1.92, O 1.98", "guest_moves_Å": 4.0, "film's_largest_move_Å": 1.6, "lesser_sites_passed": 4}, {"top_eV": 3.7, "neighbours_at_the_top_Å": "O 1.77, O 1.78, O 1.81, O 2.64", "next_site_eV": 2.28, "neighbours_there_Å": "O 1.89, O 1.96, O 2.00, O 2.02, O 2.05, O 2.05", "guest_moves_Å": 5.6, "film's_largest_move_Å": 1.4, "lesser_sites_passed": 9}, {"top_eV": 3.93, "neighbours_at_the_top_Å": "O 1.88, O 1.92, O 1.92, O 1.96, O 2.34, O 2.51", "next_site_eV": 3.02, "neighbours_there_Å": "O 1.89, O 1.94, O 1.95, O 1.95, O 1.98, O 2.62", "guest_moves_Å": 1.6, "film's_largest_move_Å": 1.2, "lesser_sites_passed": 1}], "film's_bonds_changed_at_the_end": {"broken": {"Ga–O": 13}, "made": {"Ga–O": 11}}, "lasting_change_in_the_film_eV": -0.71}}, "cell 2": {"search": "15 paths that a learned potential proposed, 929 pulls and 30 bands met 557 sites and 141 converged saddles, in 46,016 force calls, of which the last 7,032 gained little or nothing. It had gone on from a lower site that was found after it first ended.", "barrier_eV": {"r²SCAN": 3.05, "r²SCAN+rVV10": 3.03, "PBEsol": 2.82, "HSE06": 3.13, "DD-PBE0": 3.2}, "r²SCAN": {"lowest_site": {"film's_bonds_changed": {"broken": {"Ga–O": 19}, "made": {"Ga–O": 19}}, "neighbours_Å": "O 1.87, O 1.89, O 1.95, O 1.97, O 2.26", "guest's_Bader_charge_e": 1.85, "cell's_moment_μB": 3.0, "guest's_Hirshfeld_moment_μB": 2.73, "highest_filled_level": {"over_the_film's_valence_edge_eV": 0.07, "share_on_the_guest": 0.66}, "film's_strain_energy_eV": 5.38, "atoms_within_3.6_Å_of_the_guest_xyz": "O 0.31 -1.81 0.35; O 1.15 0.21 1.48; O -1.45 1.00 -0.83; O 1.49 0.15 -1.29; O -1.76 -0.40 1.36; Ga -2.93 -0.03 -0.21; Ga 1.19 -1.57 2.21; Ga -1.59 -2.36 1.08; O -2.52 -1.85 -0.49; Ga 2.06 2.00 -1.38; O 1.66 2.71 0.34; Ga -1.08 2.70 -1.40; Ga 0.65 1.08 3.04; Ga 3.17 -0.75 -0.85; O 0.46 2.45 -2.39; Ga 0.98 -3.31 -0.61"}, "highest_top": {"distance_from_the_lowest_site_Å": 6.8, "film's_bonds_changed_since_then": {"broken": {"Ga–O": 9}, "made": {"Ga–O": 9}}, "neighbours_Å": "O 1.70, O 1.84, O 1.91, O 2.61", "guest's_Bader_charge_e": 1.72, "cell's_moment_μB": 3.0, "guest's_Hirshfeld_moment_μB": 2.73, "highest_filled_level": {"over_the_film's_valence_edge_eV": 0.73, "share_on_the_guest": 0.55}, "film's_strain_energy_eV": 6.8, "atoms_within_3.6_Å_of_the_guest_xyz": "O 0.26 0.48 1.61; O 1.21 -0.20 -1.37; O -0.91 -1.61 -0.50; O -0.24 2.43 -0.94; Ga 1.53 1.63 -1.44; Ga -2.08 -1.64 1.04; O -2.98 -0.35 -0.09; O -1.50 0.43 -2.64; O 2.39 2.01 0.12; Ga 0.26 -3.00 -0.96; Ga -2.61 -0.90 -1.85; O 1.40 -3.00 0.53; O -0.90 -2.38 2.24; Ga -1.70 2.27 -2.12"}, "hops": [{"top_eV": 1.39, "top_is": "the highest point of a pull or a band, as no saddle converged", "neighbours_at_the_top_Å": "O 1.83, O 1.86, O 1.97, O 2.23", "next_site_eV": 0.08, "neighbours_there_Å": "O 1.81, O 1.91, O 1.96, O 1.97, O 2.31", "guest_moves_Å": 0.1, "film's_largest_move_Å": 0.6, "lesser_sites_passed": 1}, {"top_eV": 2.52, "top_is": "a site with next to no barrier beside it", "neighbours_at_the_top_Å": "O 1.74, O 1.86, O 1.93, O 2.19", "next_site_eV": 0.56, "neighbours_there_Å": "O 1.88, O 1.89, O 1.91, O 1.94, O 2.51", "guest_moves_Å": 1.3, "film's_largest_move_Å": 1.0, "lesser_sites_passed": 6}, {"top_eV": 3.04, "neighbours_at_the_top_Å": "O 1.87, O 1.88, O 2.04, O 2.04", "next_site_eV": 0.38, "neighbours_there_Å": "O 1.92, O 1.93, O 1.94, O 1.94, O 2.10", "guest_moves_Å": 4.8, "film's_largest_move_Å": 1.0, "lesser_sites_passed": 6}, {"top_eV": 2.43, "top_is": "a site with next to no barrier beside it", "neighbours_at_the_top_Å": "O 1.83, O 1.88, O 2.01, O 2.07, O 2.24", "next_site_eV": 0.28, "neighbours_there_Å": "O 1.90, O 1.91, O 1.94, O 1.98, O 2.13", "guest_moves_Å": 0.2, "film's_largest_move_Å": 1.1, "lesser_sites_passed": 2}, {"top_eV": 3.05, "neighbours_at_the_top_Å": "O 1.70, O 1.84, O 1.91, O 2.61", "next_site_eV": 0.87, "neighbours_there_Å": "O 1.82, O 1.95, O 1.96, O 2.09, O 2.12", "guest_moves_Å": 3.6, "film's_largest_move_Å": 1.9, "lesser_sites_passed": 11}, {"top_eV": 2.96, "top_is": "the highest point of a pull or a band, as no saddle converged", "neighbours_at_the_top_Å": "O 1.83, O 1.88, O 1.95, O 2.06, O 2.16", "next_site_eV": 2.3, "neighbours_there_Å": "O 1.83, O 1.84, O 1.92, O 1.92", "guest_moves_Å": 3.8, "film's_largest_move_Å": 2.4, "lesser_sites_passed": 15}], "film's_bonds_changed_at_the_end": {"broken": {"Ga–O": 11}, "made": {"Ga–O": 14}}, "lasting_change_in_the_film_eV": 1.99}}}, "doubts": ["Some of these results are doubtful; see the notes after them."], "notes_on_the_results": {"doubts": ["In cell 2 the guest leaves the film damaged, so a lower way probably exists, which may be a collective one."]}, "run_times": ["further relaxations at one charge, in r²SCAN at the searches' cutoff, in our DFT code, 2 runs (106 atoms): 114 to 120 s each on one H100.", "a stretch of the search for hops, in r²SCAN at the searches' cutoff, in our DFT code, 9 runs (106 atoms): 642 to 4,276 s each on one H100.", "searches for saddles and their ends with a learned potential, and not DFT, 6 runs (106 atoms): 500 to 674 s each on one shared H100.", "saddles from proposed paths, in r²SCAN at the searches' cutoff, in our DFT code, 3 runs (106 atoms): 83 to 406 s each on one H100.", "bands that could complete a lower chain, in r²SCAN at the searches' cutoff, in our DFT code, 3 runs (106 atoms): 59 to 97 s each on one H100.", "single points in r²SCAN, with the search for lower states, in our DFT code, 9 runs (105 to 106 atoms): 97 to 1,500 s each on 8 vCPUs (AMD EPYC 9755).", "single points in r²SCAN, then r²SCAN+rVV10, then PBEsol, with the search for lower states, in our DFT code, 5 runs (106 atoms): 238 to 587 s each on 8 vCPUs (AMD EPYC 9755).", "single points in HSE06, then DD-PBE0, with the search for lower states, in our DFT code, 5 runs (106 atoms): 26 to 57 s each on one H100.", "relaxations of the film with the guest taken out, in r²SCAN at the searches' cutoff, in our DFT code, 3 runs (105 atoms): 245 to 509 s each on 4 vCPUs (AMD EPYC 9755)."]}